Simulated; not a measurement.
{"material": "amorphous SiO₂/largely crystalline HfO₂ with an oxide layer of 50% Ce and 50% Y", "family": "dipole layers between amorphous silica and largely crystalline hafnia", "design": {"dopant": "Y", "codopant": "Ce", "share": 50}, "added_cations_1e14_per_cm2": {"Ce": 3.63, "Y": 3.63}, "method": "Learned potentials made this structure. NEP89 quenched the two films, and PET-MAD relaxed them, and then, with every mass set to 25 u, melted the middle of the stack at 5000 K, held it at 3200 K for 4.5 ps, cooled it to 1400 K in 9 ps and then to 100 K, and relaxed it. r²SCAN at 500 eV (PAW, Γ point, dipole correction) then relaxed it for up to 12 steps, towards 0.12 eV/Å. Atoms tagged 0 stayed where the potentials put them, and those tagged 2 moved as one body. The undoped stacks' and crystalline oxides' values were calculated beforehand in the DFT code, with the same PAW files. A threshold shift is the vacuum step of a blank, which is the same stack with a layer of HfO₂, less this stack's.", "check_against_measurements": "This method missed its check: for six elements, differences between mean shifts were 0.32 V off, where 0.25 was allowed and predicting no change gives 0.44. That supports a large change's direction, and not its size. The other quantities are unchecked. No measured shift was compared for Ce. Measured with Y alone, in other stacks: −0.14 V for 0.1 nm of its oxide, and −0.22 V for 0.7 nm (Zheng et al., IEEE Transactions on Electron Devices, 2022).", "limits": "There is no silicon channel, gate metal or fixed charge, and the layer was put at the interface by hand. The potentials have no explicit long-range electrostatics. PET-MAD's energies favour large dipoles more than r²SCAN's do, so it probably exaggerates differences between layers. The slab's free faces can set its gap. The melt's height is fixed by an assumed volume for each oxide, which the added thickness mostly repeats.", "note": "This is one small glass. Its step scatters from glass to glass by 0.6 to 1.2 V, depending on the layer, so only the mean of many is a prediction. A state's shares are as the DFT code divides it among the atoms, and another division would give other shares.", "zero_of_the_shifts": "The blank only adds HfO₂ to HfO₂, which should shift nothing, yet its vacuum step lies 0.26 ± 0.05 V from that of the stack with no layer, for an unknown cause. So the zero of these shifts is unsure by about that much, and those from the blank were mostly more negative than the measured ones.", "threshold_shift_of_all_cells_V": {"mean": -0.413, "standard_error": 0.062, "cells": 125, "mean_from_the_stack_with_no_layer": -0.145}, "r2SCAN": {"vacuum_step_hafnia_less_silica_eV": -0.142, "slab_gap_eV": 0.97, "highest_filled_state_shares": {"O": 0.95, "Si": 0.0, "Hf": 0.04, "Y": 0.0, "Ce": 0.0}, "lowest_empty_state_shares": {"O": 0.04, "Si": 0.0, "Hf": 0.0, "Y": 0.0, "Ce": 0.96}, "threshold_shift_V": -1.497, "largest_force_left_eV_per_angstrom": 0.1, "dopants": {"Ce": {"effective_coordination_number": 4.43, "oxygen_bond_angstrom": 2.196, "share_of_its_oxygens_on_Si": 0.44, "share_of_its_oxygens_on_Hf": 0.5}, "Y": {"effective_coordination_number": 5.15, "oxygen_bond_angstrom": 2.251, "share_of_its_oxygens_on_Si": 0.48, "share_of_its_oxygens_on_Hf": 0.65}}, "Si_O_Si_bridges": 38, "oxygens_on_one_Si": 20, "O_O_bonds": 0}, "HSE06_on_that_structure": {"vacuum_step_hafnia_less_silica_eV": -0.18, "slab_gap_eV": 2.492}, "structure_from_the_learned_potentials": {"cell_angstrom": [10.5, 10.5, 29.0], "elements": "O O Si O Si O Si O O O O Si O Si O O Si O O O O O O Si O O O O Si O O O Si Si Si O O Si O O Si O Si O O Si Si O O Si O Si Si O Si Si O O O O O O O O O O O Si O O Si Si O O Hf Hf O O O Hf Hf O O O O Hf Hf O Hf O Hf Hf O O O O O O O Hf Hf O O O O O O O O O Hf Hf O O O Hf Hf O O Hf O Hf O O O O Hf O Hf Hf O Hf Hf O O O O O Hf O Hf O O O O O O Y O Y O O O O O Ce O O Ce O Y Ce O Ce O Y", "tags": "0000110011101101010100000011000010000101101100111010111101000110010010101112212211121221222121112122111121111221121212222122211122211222121212211111111111111111111111", "positions_angstrom": [[2.664, 7.051, 7.373], [5.564, 3.476, 7.845], [6.219, 0.589, 6.874], [2.446, 10.055, 8.784], [5.929, 2.834, 11.03], [6.282, 5.74, 14.254], [6.163, 3.412, 6.344], [1.375, 8.033, 5.34], [7.844, 1.163, 13.155], [6.454, 6.454, 9.832], [8.166, 6.289, 12.527], [8.824, 4.387, 7.162], [4.972, 7.195, 12.12], [2.431, 8.835, 15.147], [7.292, 1.156, 7.987], [1.366, 6.008, 9.999], [5.41, 6.345, 5.851], [4.008, 7.324, 9.629], [6.736, 7.254, 5.541], [8.625, 0.779, 10.341], [0.376, 8.959, 7.592], [8.032, 5.595, 7.842], [9.531, 3.603, 8.402], [0.558, 3.048, 8.424], [3.46, 4.846, 8.423], [6.916, 9.828, 6.14], [1.284, 6.944, 16.5], [1.461, 9.628, 16.111], [0.179, 8.973, 5.993], [4.008, 6.889, 5.156], [3.392, 2.081, 8.445], [5.607, 4.732, 5.527], [1.147, 4.652, 10.821], [7.649, 8.38, 6.332], [3.836, 6.4, 8.3], [9.908, 4.815, 6.022], [5.872, 1.86, 5.878], [7.902, 5.782, 14.071], [5.21, 6.528, 7.449], [0.132, 7.068, 12.274], [8.111, 7.883, 16.322], [7.77, 8.082, 7.942], [5.398, 7.479, 10.615], [8.988, 6.96, 10.075], [9.162, 8.438, 5.694], [3.307, 0.58, 7.822], [7.771, 6.778, 8.928], [9.17, 7.858, 17.565], [9.998, 4.748, 11.364], [0.934, 4.253, 5.916], [2.013, 4.279, 12.126], [4.21, 3.451, 8.708], [7.426, 1.525, 9.585], [1.652, 8.696, 13.704], [0.514, 8.646, 12.564], [3.902, 0.927, 15.536], [0.987, 2.714, 5.294], [4.664, 3.494, 10.281], [1.383, 4.032, 7.445], [1.86, 5.415, 5.283], [4.829, 0.07, 7.57], [1.094, 3.244, 9.934], [9.586, 9.372, 12.778], [2.594, 0.757, 6.367], [7.766, 3.491, 6.362], [6.038, 1.227, 10.535], [0.278, 0.039, 5.487], [2.464, 6.873, 5.753], [6.207, 8.883, 10.547], [0.528, 1.597, 7.676], [9.444, 6.298, 11.521], [1.073, 1.298, 6.146], [5.471, 1.473, 15.119], [4.758, 6.684, 20.232], [8.81, 4.917, 19.682], [2.305, 8.694, 23.423], [0.834, 8.697, 22.029], [3.817, 9.831, 15.019], [8.805, 8.705, 21.822], [2.307, 1.692, 23.422], [9.141, 8.801, 19.572], [3.631, 1.202, 17.093], [2.615, 3.027, 19.482], [1.159, 10.445, 23.843], [6.567, 9.419, 13.696], [2.306, 5.19, 23.42], [10.223, 3.443, 22.307], [0.232, 1.966, 17.424], [7.56, 5.195, 23.407], [3.604, 6.943, 23.793], [4.969, 6.944, 22.317], [3.967, 1.536, 19.13], [3.603, 10.443, 23.798], [7.138, 8.562, 19.48], [5.193, 0.24, 20.199], [4.462, 5.357, 17.837], [8.806, 1.694, 21.825], [3.347, 7.423, 15.263], [0.838, 5.193, 22.024], [4.967, 10.444, 22.32], [6.104, 3.967, 18.28], [8.394, 4.24, 14.18], [2.449, 0.25, 19.592], [2.064, 6.759, 19.854], [3.551, 8.698, 21.837], [7.775, 3.209, 19.252], [9.74, 6.824, 20.071], [1.334, 4.371, 15.506], [0.747, 8.696, 18.816], [6.081, 8.695, 22.024], [4.97, 3.443, 22.316], [7.267, 0.465, 14.901], [6.522, 7.69, 16.617], [6.083, 1.692, 22.03], [5.868, 1.868, 18.267], [10.224, 6.944, 22.306], [5.777, 7.427, 18.653], [8.856, 6.947, 23.775], [6.413, 10.442, 23.842], [7.558, 8.696, 23.408], [8.809, 5.196, 21.822], [5.669, 3.761, 14.597], [1.159, 3.444, 23.844], [8.854, 10.447, 23.785], [3.555, 1.691, 21.836], [4.057, 8.489, 18.408], [2.668, 8.731, 19.731], [8.741, 1.518, 15.762], [7.561, 1.693, 23.413], [10.221, 10.447, 22.31], [3.603, 3.44, 23.792], [2.75, 5.631, 16.34], [0.584, 6.653, 18.295], [6.083, 5.195, 22.022], [6.414, 3.448, 23.838], [1.162, 6.942, 23.838], [4.951, 3.603, 20.02], [8.854, 3.446, 23.778], [3.326, 5.066, 19.647], [3.555, 5.19, 21.836], [2.009, 3.38, 13.924], [0.837, 1.695, 22.028], [6.415, 6.946, 23.836], [1.952, 5.081, 18.086], [8.515, 10.493, 18.36], [7.045, 5.686, 18.873], [6.558, 3.823, 16.322], [8.993, 2.891, 12.516], [0.159, 2.681, 13.802], [0.8, 1.809, 19.574], [9.728, 5.036, 17.876], [10.024, 0.002, 20.3], [7.406, 3.108, 10.245], [8.347, 9.388, 15.699], [1.156, 9.183, 11.172], [1.419, 8.302, 9.318], [8.546, 6.773, 15.169], [6.018, 3.228, 12.579], [9.818, 3.401, 16.221], [3.844, 4.421, 14.835], [5.234, 7.756, 14.173], [7.685, 9.817, 11.808], [2.967, 1.768, 14.508], [7.251, 1.053, 19.693], [10.22, 3.569, 20.262], [10.098, 10.378, 16.785]]}, "structure_after_r2SCAN": {"cell_angstrom": [10.5, 10.5, 29.0], "elements": "O O Si O Si O Si O O O O Si O Si O O Si O O O O O O Si O O O O Si O O O Si Si Si O O Si O O Si O Si O O Si Si O O Si O Si Si O Si Si O O O O O O O O O O O Si O O Si Si O O Hf Hf O O O Hf Hf O O O O Hf Hf O Hf O Hf Hf O O O O O O O Hf Hf O O O O O O O O O Hf Hf O O O Hf Hf O O Hf O Hf O O O O Hf O Hf Hf O Hf Hf O O O O O Hf O Hf O O O O O O Y O Y O O O O O Ce O O Ce O Y Ce O Ce O Y", "tags": "0000110011101101010100000011000010000101101100111010111101000110010010101112212211121221222121112122111121111221121212222122211122211222121212211111111111111111111111", "positions_angstrom": [[2.664, 7.051, 7.373], [5.564, 3.476, 7.845], [6.219, 0.589, 6.874], [2.446, 10.055, 8.784], [5.852, 2.802, 10.977], [6.061, 5.633, 13.997], [6.163, 3.412, 6.344], [1.375, 8.033, 5.34], [7.663, 1.105, 13.008], [6.416, 6.442, 9.793], [8.002, 6.248, 12.322], [8.824, 4.387, 7.162], [4.916, 7.23, 12.03], [2.243, 8.837, 15.016], [7.292, 1.156, 7.987], [1.312, 6.02, 9.89], [5.41, 6.345, 5.851], [3.968, 7.344, 9.598], [6.736, 7.254, 5.541], [8.609, 0.898, 10.383], [0.376, 8.959, 7.592], [8.032, 5.595, 7.842], [9.531, 3.603, 8.402], [0.558, 3.048, 8.424], [3.46, 4.846, 8.423], [6.916, 9.828, 6.14], [0.876, 6.97, 16.136], [1.264, 9.69, 15.909], [0.179, 8.973, 5.993], [4.008, 6.889, 5.156], [3.392, 2.081, 8.445], [5.607, 4.732, 5.527], [1.073, 4.691, 10.744], [7.649, 8.38, 6.332], [3.836, 6.4, 8.3], [9.908, 4.815, 6.022], [5.872, 1.86, 5.878], [7.676, 5.706, 13.838], [5.21, 6.528, 7.449], [0.021, 7.051, 12.202], [7.773, 7.884, 16.022], [7.77, 8.082, 7.942], [5.366, 7.496, 10.545], [8.959, 6.986, 10.004], [9.162, 8.438, 5.694], [3.307, 0.58, 7.822], [7.736, 6.777, 8.905], [8.719, 7.777, 17.322], [9.922, 4.747, 11.237], [0.934, 4.253, 5.916], [1.951, 4.403, 12.048], [4.21, 3.451, 8.708], [7.401, 1.554, 9.564], [1.548, 8.697, 13.541], [0.342, 8.64, 12.492], [3.67, 0.929, 15.264], [0.987, 2.714, 5.294], [4.596, 3.506, 10.282], [1.383, 4.032, 7.445], [1.86, 5.415, 5.283], [4.829, 0.07, 7.57], [1.089, 3.245, 9.924], [9.409, 9.304, 12.802], [2.594, 0.757, 6.367], [7.766, 3.491, 6.362], [5.983, 1.222, 10.434], [0.278, 0.039, 5.487], [2.464, 6.873, 5.753], [6.162, 8.894, 10.39], [0.528, 1.597, 7.676], [9.352, 6.278, 11.433], [1.073, 1.298, 6.146], [5.251, 1.464, 14.962], [4.247, 6.755, 19.858], [8.321, 4.967, 19.351], [1.748, 8.726, 23.062], [0.278, 8.729, 21.668], [3.645, 9.809, 14.87], [8.249, 8.737, 21.461], [1.75, 1.724, 23.061], [8.639, 8.81, 19.252], [3.212, 1.317, 16.749], [2.13, 3.076, 19.14], [0.603, 10.477, 23.482], [6.349, 9.417, 13.51], [1.749, 5.222, 23.059], [9.666, 3.475, 21.946], [-0.088, 1.946, 17.17], [7.003, 5.227, 23.046], [3.047, 6.975, 23.431], [4.412, 6.976, 21.956], [3.495, 1.593, 18.794], [3.046, 10.475, 23.436], [6.634, 8.63, 19.106], [4.685, 0.258, 19.832], [3.998, 5.381, 17.516], [8.249, 1.726, 21.464], [3.122, 7.413, 15.15], [0.281, 5.225, 21.663], [4.41, 10.476, 21.958], [5.641, 4.006, 18.004], [8.323, 4.23, 13.967], [1.977, 0.281, 19.198], [1.576, 6.827, 19.468], [2.995, 8.73, 21.476], [7.267, 3.267, 18.99], [9.278, 6.856, 19.741], [0.988, 4.312, 15.21], [0.257, 8.772, 18.417], [5.525, 8.727, 21.662], [4.413, 3.475, 21.955], [7.031, 0.459, 14.752], [6.158, 7.742, 16.235], [5.527, 1.724, 21.669], [5.408, 1.915, 17.957], [9.668, 6.976, 21.944], [5.297, 7.463, 18.303], [8.3, 6.979, 23.414], [5.856, 10.474, 23.48], [7.002, 8.728, 23.047], [8.253, 5.228, 21.461], [5.337, 3.723, 14.425], [0.602, 3.476, 23.482], [8.298, 10.479, 23.424], [2.999, 1.723, 21.475], [3.581, 8.517, 17.983], [2.221, 8.771, 19.342], [8.477, 1.567, 15.527], [7.004, 1.725, 23.051], [9.664, 10.479, 21.948], [3.047, 3.472, 23.431], [2.356, 5.628, 16.057], [0.119, 6.704, 17.924], [5.527, 5.227, 21.661], [5.858, 3.48, 23.477], [0.605, 6.974, 23.477], [4.442, 3.637, 19.686], [8.297, 3.478, 23.417], [2.815, 5.099, 19.312], [2.999, 5.222, 21.475], [1.791, 3.313, 13.699], [0.281, 1.727, 21.666], [5.858, 6.978, 23.475], [1.456, 5.096, 17.751], [8.017, 10.496, 17.969], [6.566, 5.751, 18.539], [6.272, 3.853, 16.093], [8.845, 2.783, 12.272], [0.023, 2.511, 13.456], [0.35, 1.848, 19.321], [9.267, 5.058, 17.54], [9.479, 0.046, 19.922], [7.317, 3.139, 10.193], [8.127, 9.379, 15.459], [0.872, 9.253, 11.084], [1.396, 8.31, 9.324], [8.239, 6.772, 14.909], [5.948, 3.149, 12.521], [9.521, 3.427, 16.002], [3.529, 4.407, 14.662], [5.034, 7.743, 14.105], [7.572, 9.789, 11.744], [2.872, 1.719, 14.088], [6.783, 1.039, 19.335], [9.712, 3.602, 19.899], [9.878, 10.345, 16.604]]}, "run_times": ["melt and quench of 2 cells with the learned potential PET-MAD, 64 runs (166 atoms): 2,122 to 6,489 s each on 4 vCPUs (AMD EPYC, Intel Xeon).", "r²SCAN relaxation, 128 runs (166 atoms): 437 to 18,633 s each on 16 vCPUs (AMD EPYC, Intel Xeon).", "HSE06 single point, 4 runs (166 atoms): 492 to 839 s each on 16 vCPUs (AMD EPYC)."]}